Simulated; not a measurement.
{"formula": "K4Sn3Se8", "space_group": "Ccce", "property": "relaxed structure and formation energy", "method": {"name": "r²SCAN+rVV10", "program": "dft"}, "notes": ["A learned potential took the relaxation's first steps, and DFT finished it. No distortion of lower symmetry was looked for, except any that an order of spins or orbitals brings, so the crystal may be unstable against one.", "The values with spin–orbit coupling rest on a further run, with no atom moved. All the others leave it out.", "The hull is built from a list of measured and predicted phases of these elements, in the same method. Most of those were relaxed by a learned potential and then loosely by DFT, which in a few left the potential's cell as it was.", "A label such as K1 counts that element's sites, in the structure's order.", "The formation energy is relative to bcc K, grey Sn and trigonal Se.", "Our list of phases has no other structure of this formula, so none was compared.", "The gap in r²SCAN+rVV10 is typically 20 to 30% too narrow, by our tests."], "values": {"formation_energy_eV_per_atom": -0.941, "energy_above_hull_meV_per_atom": 0, "cohesive_energy_eV_per_atom": 3.32, "band_gap_eV": 1.87, "gap_is_direct": false, "least_direct_gap_eV": 1.88, "density_g_per_cm3": 4.1, "volume_Å3_per_atom": 30.91, "magnetic_order": "none", "formation_energy_with_spin_orbit_eV_per_atom": -0.939, "band_gap_with_spin_orbit_eV": 1.81, "least_direct_gap_with_spin_orbit_eV": 1.81, "dimensions_of_bonding": 3, "is_polar": false, "nearest_neighbours_Å": {"Sn–Se": 2.49, "K–Se": 3.3}, "neighbours": {"K1": "6 Se (2 at 3.34, 2 at 3.41 and 2 at 3.42 Å)", "K2": "8 Se at 3.30 to 3.53 Å and 1 K at 3.54 Å", "Sn1": "4 Se at 2.55 Å [SnSe₄ tetrahedron, angles 97 to 116°]", "Sn2": "4 Se (2 at 2.49 and 2 at 2.64 Å) [SnSe₄ tetrahedron, angles 92 to 116°]", "Se1": "2 Sn at 2.55 and 2.64 Å (86° apart) and 2 K at 3.30 and 3.31 Å", "Se2": "1 Sn at 2.49 Å and 5 K at 3.34 to 3.53 Å"}, "shortest_distances_of_other_pairs_Å": {"Sn–Sn": 3.52, "K–Sn": 3.9}, "lowest_mixture_of_other_formulas": [{"formula": "K2Sn2Se5", "space_group": "C2/c", "share_of_atoms": 0.6, "formation_energy_eV_per_atom": -0.865, "structure_is_from": "the Materials Project"}, {"formula": "K2SnSe3", "space_group": "Cmce", "share_of_atoms": 0.4, "formation_energy_eV_per_atom": -1.053, "structure_is_by_analogy": true}], "energy_above_that_mixture_meV_per_atom": -1}, "measured": ["Measured on K4Sn3Se8 (orthorhombic): density 4.06 g/cm³ (directly measured density)."], "structure": {"origin_choice": 2, "cell": {"a": 8.174, "b": 27.846, "c": 8.147}, "sites": [["K", "8f", 0, 0.5165, 0.25], ["K", "8f", 0, 0.6435, 0.25], ["Sn", "4a", 0, 0.25, 0.25], ["Sn", "8f", 0, 0.1235, 0.25], ["Se", "16i", 0.1649, 0.1892, 0.0853], ["Se", "16i", 0.1831, 0.0763, 0.4335]], "relaxed_in": "r²SCAN+rVV10", "before_relaxation": {"source": "a calculated one from the Materials Project", "space_group": "Ccce", "origin_choice": 2, "cell": {"a": 8.313, "b": 27.99, "c": 8.284}, "sites": [["K", "8f", 0, 0.517, 0.25], ["K", "8f", 0, 0.6453, 0.25], ["Sn", "4a", 0, 0.25, 0.25], ["Sn", "8f", 0, 0.1236, 0.25], ["Se", "16i", 0.162, 0.1892, 0.088], ["Se", "16i", 0.1807, 0.0768, 0.4304]]}}, "notes_on_the_results": {"notes": ["Through its 4 Se, Sn1 shares edges with 2 Sn. Through its 4 Se, Sn2 shares an edge with 1 Sn. That count leaves out K.", "The relaxed crystal is itself among the listed phases, one from the Materials Project, and the Materials Project or the COD lists a sample in its space group.", "No moments survive from a start with parallel spins.", "The band gap is indirect, from the zone-boundary point k = (0, 1, 0) to Γ. At their nearest, the two edges' k-points lie 0.23 Å⁻¹ apart. The least direct gap lies at Γ. Here k is in the reciprocal axes of the conventional cell."], "on_the_method": {"known_error": "On compounds with a large volume per atom in our tests, it missed measured formation enthalpies by 0.06 eV per atom and volumes by 1.7% on average. Its competing phases and elements may have used any of our builds. Put on one zero, their energies agreed within 0.13 meV per atom in nine of ten, but about one magnetic run in fifty ended in another state."}}, "run_times": {"relaxation_and_ground_state": ["r²SCAN+rVV10 single point, 2 runs (30 atoms): 16 s (15 k-points, spin-polarised) and 17 s (48 k-points) on 16 vCPUs (AMD EPYC).", "r²SCAN+rVV10 single point (30 atoms, 15 k-points): 23 s on 4 vCPUs (AMD EPYC).", "r²SCAN+rVV10 relaxation (30 atoms, 15 k-points, 6 steps): 19 s on 16 vCPUs (AMD EPYC).", "r²SCAN+rVV10 single point with band energies, 2 runs (30 atoms, 15 k-points): 16 s (bands at 10 k-points) and 28 s (bands at 52 k-points) on 16 vCPUs (AMD EPYC).", "r²SCAN+rVV10+SOC single point with band energies (30 atoms, 15 k-points, bands at 9 k-points): 50 s on 16 vCPUs (AMD EPYC).", "Together these used 40 vCPU-minutes."]}}